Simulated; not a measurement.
{"formula": "Zr(AsO4)F", "space_group": "C2/m", "property": "Seebeck coefficient against doping and temperature", "of": {"carriers": "holes"}, "method": {"name": "Boltzmann equation at a constant relaxation time, on r²SCAN's bands with spin–orbit coupling", "program": "The DFT code and BoltzTraP2 26.3.1", "known_error": "In our only tests with gaps over 1 eV in r²SCAN, on three oxides and TiCoSb, whose gaps reach 2.2 eV, it fell short of all 14 measured coefficients, typically by a third."}, "notes": ["BoltzTraP2 interpolated the bands from 162 k-points that symmetry leaves distinct, and misses further points near the edges by about 2 meV.", "Each mass is that of one parabolic band with as many holes and the same conductivity or Seebeck coefficient.", "The values without an axis are for grains of all orientations side by side. In so low a symmetry the axes are the conductivity's principal ones, which are found anew at each doping and temperature.", "While one sign of carrier conducts, the coefficient depends on how the relaxation time changes with energy, and not on its length. The second set of values has scattering in proportion to the density of states, which in doped crystals missed measurements by more, nearly always falling short, and sometimes had the wrong sign.", "Doping only moves the Fermi level in the static crystal's bands, which is crude at 10²¹ per cm³. Phonon drag and polarons are left out, and whether the crystal can be so doped or so heated isn't calculated.", "The remaining notes are on the crystal's structure and ground state.", "The gap in r²SCAN is typically 20 to 30% too narrow, by our tests."], "caution": "Some of these results are doubtful; see the notes after them.", "structure": {"cell": {"a": 8.833, "b": 6.705, "c": 6.443, "beta": 107.53}, "sites": [["Zr", "4i", 0.2155, 0, 0.1188], ["As", "4i", 0.3501, 0, 0.7072], ["O", "4i", 0.231, 0, 0.4547], ["O", "4i", 0.4574, 0, 0.2646], ["O", "8j", 0.1956, 0.3145, 0.1406], ["F", "4i", 0.0247, 0, 0.8334]], "relaxed_in": "r²SCAN", "starting_structure": "a calculated one from the Alexandria database"}, "values": {"net_doping_per_cm3": [1e+18, 1e+19, 1e+20, 1e+21], "seebeck_coefficient_microvolt_per_K": {"300 K": [793, 595, 396, 196], "600 K": [832, 633, 435, 234], "900 K": [862, 663, 465, 266]}, "seebeck_coefficient_with_scattering_by_density_of_states_microvolt_per_K": {"300 K": [799, 601, 403, 208], "600 K": [837, 638, 440, 239], "900 K": [859, 660, 462, 262]}, "seebeck_coefficient_by_axis_microvolt_per_K": {"best conducting": {"300 K": [796, 598, 399, 200], "600 K": [829, 631, 432, 231], "900 K": [849, 650, 452, 251]}, "second": {"300 K": [788, 589, 390, 187], "600 K": [827, 629, 430, 231], "900 K": [872, 674, 476, 279]}, "third": {"300 K": [782, 583, 385, 185], "600 K": [853, 655, 457, 261], "900 K": [917, 718, 520, 326]}}, "conductivity_over_relaxation_time_1e18_per_ohm_m_s": {"300 K": [0.0041, 0.041, 0.41, 3.9], "600 K": [0.0032, 0.032, 0.32, 3.1], "900 K": [0.0026, 0.026, 0.26, 2.5]}, "conductivity_over_relaxation_time_by_axis_1e18_per_ohm_m_s": {"best conducting": {"300 K": [0.0086, 0.086, 0.86, 8.3], "600 K": [0.0068, 0.068, 0.68, 6.6], "900 K": [0.0053, 0.053, 0.53, 5.1]}, "second": {"300 K": [0.0025, 0.025, 0.25, 2.3], "600 K": [0.0018, 0.018, 0.18, 1.7], "900 K": [0.0015, 0.015, 0.15, 1.4]}, "third": {"300 K": [0.0013, 0.013, 0.13, 1.2], "600 K": [0.001, 0.01, 0.1, 0.98], "900 K": [0.00099, 0.0099, 0.099, 0.98]}}, "fermi_level_below_the_valence_band_top_eV": {"300 K": [-0.19, -0.13, -0.07, 0.0], "600 K": [-0.42, -0.3, -0.18, -0.05], "900 K": [-0.66, -0.48, -0.3, -0.12]}, "conductivity_mass_in_electron_masses": {"300 K": [6.8, 6.8, 6.9, 7.2], "600 K": [8.7, 8.7, 8.8, 9.1], "900 K": [11, 11, 11, 11]}, "seebeck_mass_in_electron_masses": {"300 K": [10, 10, 10, 9.3], "600 K": [6.9, 6.9, 6.8, 6.4], "900 K": [5.8, 5.8, 5.8, 5.6]}, "highest_power_factor_over_relaxation_time_1e10_W_per_m_K2_s": {"300 K": 15, "600 K": 17, "900 K": 18}, "doping_at_that_power_factor_per_cm3": {"300 K": 1e+21, "600 K": 1e+21, "900 K": 1e+21}, "seebeck_coefficient_at_that_power_factor_microvolt_per_K": {"300 K": 196, "600 K": 234, "900 K": 266}, "gap_of_these_bands_eV": 5.19}, "ground_state": {"method": "r²SCAN", "program": "dft", "energy_above_hull_meV_per_atom": 0, "magnetic_order": "none"}, "notes_on_the_results": {"notes": ["The holes are so heavy that they may hop rather than move in bands, which the calculation assumes.", "The bands have a gap of 5.19 eV, against a gap of 5.19 eV without spin–orbit coupling.", "Within 0.3 eV of their top, the valence bands have maxima at a point near k = (0.26, 0.51, −0.1) (2 valleys), at a point near k = (0.17, 0, 0.28) (2 valleys, 0.14 eV lower), at the zone-boundary point k = (0.5, 0.5, −0.5) (2 valleys, 0.21 eV lower), at a point near k = (0.17, 0, 0.07) (2 valleys, 0.22 eV lower) and further off at other points. Here k is in the reciprocal axes of the conventional cell. Valleys with a barrier of under 15 meV between them count as one.", "The highest power factor is sought among the dopings of 10¹⁷ to 10²¹ per cm³ that give the coefficient the carriers' own sign, and leave the Fermi level within 0.5 eV of the gap. At 300, 600 and 900 K it is still rising at one of those limits."]}, "run_times": {"this_property": ["r²SCAN+SOC single point with band energies, 2 runs (14 atoms, 48 k-points): 20 s (bands at 70 k-points) and 29 s (bands at 128 k-points) on 16 vCPUs.", "BoltzTraP2, band interpolation and Boltzmann transport (14 atoms, 16 bands, 162 irreducible k-points): 6 s on 4 vCPUs (AMD EPYC).", "BoltzTraP2, band interpolation and search for valleys (14 atoms, 16 bands, 162 irreducible k-points): 2 s on 4 vCPUs (AMD EPYC).", "Together these used 14 vCPU-minutes."]}}